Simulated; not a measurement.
{"formula": "Ag3MoO3F3", "space_group": "R3", "property": "second-order optical susceptibility", "method": {"name": "r²SCAN perturbation theory to third order, for the electrons at low frequency with the ions held", "program": "The DFT code, with our own scripts for the figures over directions", "known_error": "In our tests on 17 crystals with gaps over 1.5 eV in r²SCAN, a main entry was typically 15% from the one measured with infrared light and at worst 3 times it, in NaNO₂, and small entries were far rougher."}, "notes": ["The response has local fields but no excitons, and keeps r²SCAN's own gap, which is about 2.2 eV on its k-mesh, though a mesh can miss the band edges.", "d is half of χ⁽²⁾, in Voigt's notation with x along a and z along c. Symmetry, and Kleinman's at low frequency, gives the entries that aren't listed, and all change sign in the inverted crystal.", "A powder's d is Kurtz and Perry's root mean square over orientations, which ignores phase matching. The largest d is a size, without its sign.", "Miller's ratio is the powder's d over the cube of the mean linear susceptibility.", "The remaining notes are on the crystal's structure and ground state.", "r²SCAN puts Cu's and Ag's filled d levels too high, so such a compound's gap is typically 0.8 to 1.5 eV too narrow, and can close."], "values": {"powder_d_pm_per_V": 6.19, "largest_d_with_pump_and_harmonic_polarised_alike_pm_per_V": 8.41, "light_polarised_for_that_d": "at θ = 68° from z and φ = 18° from x", "d_pm_per_V": {"d33": -8.26, "d31": 5.04, "d22": -3.99, "d11": 2.99}, "refractive_indices_for_light_polarised": {"across c": 2.177, "along c": 1.913}, "miller_ratio_pm_per_V": 0.16}, "structure": {"cell": {"a": 5.918, "c": 13.725}, "sites": [["Ag", "3a", 0, 0, 0], ["Ag", "3a", 0, 0, 0.2258], ["Ag", "3a", 0, 0, 0.4858], ["Mo", "3a", 0, 0, 0.7522], ["O", "9b", 0.0285, 0.2842, 0.8062], ["F", "9b", 0.0928, 0.6929, 0.313]], "relaxed_in": "r²SCAN", "starting_structure": "a calculated one from the Open Quantum Materials Database"}, "ground_state": {"method": "r²SCAN", "program": "dft", "energy_above_hull_meV_per_atom": 0, "magnetic_order": "none"}, "run_times": {"this_property": ["r²SCAN DFPT Raman tensors and χ⁽²⁾ with their ground state (10 atoms, 4×4×4 k-mesh, further k-points of its own for the field's response): 80 s on 16 vCPUs (AMD EPYC)."]}}